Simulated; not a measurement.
{"material": "PbHfO₃/Ba₀.₅Pb₀.₅Sn₀.₅Ti₀.₅O₃ on Ba₀.₅Pb₀.₅Sn₀.₅Ti₀.₅O₃(001)", "family": "junctions of perovskite oxides", "design": {"substrate": "Ba0.5Pb0.5Sn0.5Ti0.5O3", "face": "001", "first": "PbHfO3", "second": "Ba0.5Pb0.5Sn0.5Ti0.5O3"}, "junction": "PbHfO₃/Ba₀.₅Pb₀.₅Sn₀.₅Ti₀.₅O₃ on Ba₀.₅Pb₀.₅Sn₀.₅Ti₀.₅O₃(001)", "structure": "perovskite", "substrate": "Ba₀.₅Pb₀.₅Sn₀.₅Ti₀.₅O₃", "face": "(001)", "method": {"program": "dft", "version": "0.2.0 for most permittivities and relaxations of superlattices", "settings": "PAW at 520 eV. Each layer is relaxed in r²SCAN as a strained bulk crystal. Its band edges are those of a dielectric-dependent hybrid, which is PBE0 with its share of exact exchange set once to the inverse of the layer's electronic permittivity in r²SCAN. r²SCAN adds the shifts from a finer k-mesh and from spin–orbit coupling. The potentials at the atoms of an r²SCAN superlattice line up the two layers, whose middles are held while the interfaces relax, and the barriers are the mean of its two interfaces'."}, "check_against_measurements": {"summary": "The barrier for holes was compared with five measured junctions (Schafranek et al., 2011; Treske et al., 2015; Baniecki et al., 2017; Kim et al., 2019; Hoffmann et al., 2026), which are too few for a verdict. Two of the five are photoemission values that their authors think 0.3 and 0.4 eV too small, and two more junctions were left out since laboratories disagree. Its mean error was 0.58 eV in a value, more than the measured values' mean size of 0.34 eV, and 0.43 eV in a change between two junctions, which beats predicting no change (0.73 eV) only through one of the five. Two barriers calculated as 1.1 eV were measured as 0.16 and 0.30 eV, and one calculated as −0.54 eV as 0.15 eV. HSE06, which hadn't been chosen beforehand, did better on the same five, with 0.37 eV in a value and 0.16 eV in a change. The barrier for electrons did worse than predicting no change, with a mean error of 1.2 eV on six junctions, whose values were derived from valence offsets and gaps, or from tunnelling fits that their authors call underestimates (Kim et al., 2017 and 2019; Cho et al., 2021). Alloys and the gaps are unchecked.", "properties": {"barrier for holes": {"bar": "missed, with too few cases, an error in a change of 0.43 eV, against a bar of 0.35 and 0.73 for predicting no change, and an error in a value of 0.58 eV, against a bar of 0.17", "least_change_taken_as_resolved": "0.75 eV"}}, "failed": {"barrier for electrons": "an error in a change of 0.83 eV, against a bar of 0.13 and 0.27 for predicting no change"}}, "warnings": "An alloy is one small ordered cell, the interfaces are undoped, and the atoms don't vibrate. Whether a layer could be grown, or would relax its strain, separate or take another structure, is untested. Each bulk layer keeps a centre of inversion, so a ferroelectric is calculated unpolarised. The superlattice's free planes can polarise. In five junctions with a titanate, barring their moves in the plane changed the r²SCAN line-up by up to 0.05 eV. Relaxed in the DFT code's r²SCAN, eleven alloys' lattice constants lay from 0.1% below to 0.8% above the interpolated ones, so an alloy's strains can be out by that much. Two B cations in equal amounts are in rock-salt order, whose gap may be far from a random alloy's. The layers share an AO plane at one interface and a BO₂ plane at the other, and the barriers are the mean of the two. Those planes leave no charge even where the cations' valences differ, so any electron gas is left out.", "definitions": "The barrier for electrons is the second layer's conduction edge less the first's, and that for holes is the first's valence edge less the second's. Of the four methods, the last is the result, and the only one that the check against measurements speaks of. The substrate only sets the lattice in the plane. Strain is positive under tension, against a lattice that in an alloy is interpolated linearly between calculated ones.", "barriers_from_the_first_layer_into_the_second_eV": {"r²SCAN": {"electrons": -0.432, "holes": 0.508}, "HSE06": {"electrons": -0.158, "holes": 0.583}, "dielectric-dependent hybrid": {"electrons": -0.177, "holes": 0.596}, "that hybrid with spin–orbit coupling": {"electrons": 0.091, "holes": 0.583}}, "calculated_alignment": "between straddling and staggered, as one barrier is under 0.1 eV", "layers": [{"material": "PbHfO₃", "is_an_ordered_model_of_an_alloy": false, "strains_along_the_cell_vectors_in_the_plane_percent": [-1.89, -1.89], "principal_strains_in_the_plane_percent": [-1.89, -1.89], "strain_along_the_growth_percent": 1.66, "mean_bonds_A": {"Hf–O": 2.078}, "mean_B_O_B_angles_degrees": {"in the plane": 156.2, "across the plane": 162.8}, "electronic_permittivity_r2scan": 5.79, "share_of_exact_exchange": 0.173, "orbitals_of_the_edges_r2scan": {"valence": {"O 2p": 0.754, "Pb 6s": 0.237}, "conduction": {"O 2s": 0.151, "O 2p": 0.082, "Hf 5s": 0.01, "Hf 6s": 0.006, "Hf 5d": 0.049, "Pb 6p": 0.7}}, "gap_eV": {"r²SCAN": 3.065, "HSE06": 3.624, "dielectric-dependent hybrid": 3.779, "that hybrid with spin–orbit coupling": 3.416}, "structure_before_relaxing_A": {"symbols": ["O", "O", "O", "O", "O", "O", "O", "O", "O", "O", "O", "O", "Hf", "Hf", "Hf", "Hf", "Pb", "Pb", "Pb", "Pb"], "cell": [[5.704, 0.0, 0.0], [0.0, 5.704, 0.0], [0.0, 0.0, 8.316772]], "positions": [[1.2834, 1.5686, -0.207925], [4.1354, 1.2834, 0.207925], [1.5686, 4.4206, -0.207925], [4.4206, 4.1354, 0.207925], [0.285192, 0.0, 2.079193], [2.566808, 2.852, 2.079193], [1.2834, 1.5686, 4.366311], [4.1354, 1.2834, 3.950461], [1.5686, 4.4206, 4.366311], [4.4206, 4.1354, 3.950461], [-0.285192, 0.0, 6.237579], [3.137192, 2.852, 6.237579], [0.0, 0.0, 0.0], [2.852, 2.852, 0.0], [0.0, 0.0, 4.158386], [2.852, 2.852, 4.158386], [2.852, 0.0, 2.079193], [0.0, 2.852, 2.079193], [2.852, 0.0, 6.237579], [0.0, 2.852, 6.237579]]}, "structure_after_relaxing_A": {"symbols": ["O", "O", "O", "O", "O", "O", "O", "O", "O", "O", "O", "O", "Hf", "Hf", "Hf", "Hf", "Pb", "Pb", "Pb", "Pb"], "cell": [[5.704, 0.0, 0.0], [0.0, 5.704, 0.0], [0.0, 0.0, 8.358879]], "positions": [[1.168868, 1.681885, 8.137993], [4.020868, 1.170115, 0.220886], [1.683132, 4.533885, 8.137993], [4.535132, 4.022115, 0.220886], [0.31439, 0.039331, 2.08972], [2.53761, 2.891331, 2.08972], [1.168868, 1.681885, 4.400325], [4.020868, 1.170115, 3.958554], [1.683132, 4.533885, 4.400325], [4.535132, 4.022115, 3.958554], [5.38961, -0.039331, 6.269159], [3.16639, 2.812669, 6.269159], [0.0, 0.0, 0.0], [2.852, 2.852, 0.0], [0.0, 0.0, 4.179439], [2.852, 2.852, 4.179439], [2.841422, -0.085301, 2.08972], [0.010578, 2.766699, 2.08972], [2.862578, 0.085301, 6.269159], [-0.010578, 2.937301, 6.269159]]}}, {"material": "Ba₀.₅Pb₀.₅Sn₀.₅Ti₀.₅O₃", "is_an_ordered_model_of_an_alloy": true, "strains_along_the_cell_vectors_in_the_plane_percent": [0.0, 0.0], "principal_strains_in_the_plane_percent": [-0.0, -0.0], "strain_along_the_growth_percent": 0.16, "mean_bonds_A": {"Sn–O": 2.064, "Ti–O": 1.972}, "mean_B_O_B_angles_degrees": {"in the plane": 178.8, "across the plane": 174.9}, "electronic_permittivity_r2scan": 5.54, "share_of_exact_exchange": 0.181, "orbitals_of_the_edges_r2scan": {"valence": {"O 2p": 0.738, "Sn 5p": 0.005, "Pb 6s": 0.252}, "conduction": {"O 2s": 0.037, "O 2p": 0.043, "Sn 5s": 0.012, "Ti 3d": 0.771, "Pb 6p": 0.133}}, "gap_eV": {"r²SCAN": 3.141, "HSE06": 4.048, "dielectric-dependent hybrid": 4.198, "that hybrid with spin–orbit coupling": 4.089}, "structure_before_relaxing_A": {"symbols": ["O", "O", "O", "O", "O", "O", "O", "O", "O", "O", "O", "O", "Sn", "Ti", "Ti", "Sn", "Ba", "Pb", "Ba", "Pb"], "cell": [[5.704, 0.0, 0.0], [0.0, 5.704, 0.0], [0.0, 0.0, 8.066]], "positions": [[1.2834, 1.5686, -0.201667], [4.1354, 1.2834, 0.201667], [1.5686, 4.4206, -0.201667], [4.4206, 4.1354, 0.201667], [0.285176, 0.0, 2.0165], [2.566824, 2.852, 2.0165], [1.2834, 1.5686, 4.234667], [4.1354, 1.2834, 3.831333], [1.5686, 4.4206, 4.234667], [4.4206, 4.1354, 3.831333], [-0.285176, 0.0, 6.0495], [3.137176, 2.852, 6.0495], [0.0, 0.0, 0.0], [2.852, 2.852, 0.0], [0.0, 0.0, 4.033], [2.852, 2.852, 4.033], [2.852, 0.0, 2.0165], [0.0, 2.852, 2.0165], [2.852, 0.0, 6.0495], [0.0, 2.852, 6.0495]]}, "structure_after_relaxing_A": {"symbols": ["O", "O", "O", "O", "O", "O", "O", "O", "O", "O", "O", "O", "Sn", "Ti", "Ti", "Sn", "Ba", "Pb", "Ba", "Pb"], "cell": [[5.704, 0.0, 0.0], [0.0, 5.704, 0.0], [0.025397, -0.025519, 8.078833]], "positions": [[1.484226, 1.434229, 8.075037], [4.256781, 1.470983, 0.032475], [1.472616, 4.207498, 8.046358], [4.245171, 4.244252, 0.003796], [0.034911, -0.091628, 2.063607], [2.773603, 2.874376, 1.975801], [1.404818, 1.380524, 4.035389], [4.335577, 1.391891, 4.006924], [1.39382, 4.28659, 4.071909], [4.324579, 4.297957, 4.043444], [5.694486, 0.066109, 6.015226], [2.955794, 2.804105, 6.103032], [-0.0, 0.0, 0.0], [2.852, 2.852, 0.0], [0.012699, -0.01276, 4.039417], [2.864699, 2.83924, 4.039417], [2.871235, 0.006585, 2.0197], [0.097229, 2.937015, 2.019718], [2.858162, -0.032104, 6.059133], [-0.071832, 2.741466, 6.059115]]}}], "superlattice": {"thicknesses_A": {"Ba₀.₅Pb₀.₅Sn₀.₅Ti₀.₅O₃": 22.2, "PbHfO₃": 27.2}, "atoms_held": [1, 3, 6, 8, 11, 14, 17, 20, 23, 26, 29, 31, 34, 36, 39, 42, 45, 48, 51, 53, 56, 59, 63, 66, 70, 73, 76, 79, 82, 85, 89, 92, 95, 98, 102, 105, 108, 111, 115, 118], "structure_before_relaxing_A": {"symbols": ["O", "O", "O", "O", "O", "O", "O", "O", "O", "O", "O", "O", "O", "O", "O", "O", "O", "O", "O", "O", "O", "O", "O", "O", "O", "O", "O", "O", "O", "O", "O", "O", "O", "Sn", "Sn", "Sn", "Ti", "Ti", "Ti", "Ti", "Ti", "Sn", "Sn", "Sn", "Ba", "Ba", "Ba", "Pb", "Pb", "Pb", "Ba", "Ba", "Pb", "Pb", "Pb", "O", "O", "O", "O", "O", "O", "O", "O", "O", "O", "O", "O", "O", "O", "O", "O", "O", "O", "O", "O", "O", "O", "O", "O", "O", "O", "O", "O", "O", "O", "O", "O", "O", "O", "O", "O", "O", "O", "O", "Hf", "Hf", "Hf", "Hf", "Hf", "Hf", "Hf", "Hf", "Hf", "Hf", "Hf", "Hf", "Hf", "Pb", "Pb", "Pb", "Pb", "Pb", "Pb", "Pb", "Pb", "Pb", "Pb", "Pb", "Pb", "Pb"], "cell": [[5.704, 0.0, 0.0], [0.0, 5.704, 0.0], [0.069842, -0.070177, 49.383147]], "positions": [[1.528671, 1.389571, 49.379351], [1.484226, 1.434229, 8.075037], [1.509623, 1.40871, 16.15387], [4.282178, 1.445464, 8.111308], [4.307575, 1.419945, 16.190141], [1.517061, 4.16284, 49.350672], [1.472616, 4.207498, 8.046358], [1.498013, 4.181979, 16.125191], [4.270568, 4.218733, 8.082629], [4.295965, 4.193214, 16.161462], [0.034911, 5.612372, 2.063607], [0.060308, 5.586853, 10.14244], [0.085705, 5.561334, 18.221273], [2.773603, 2.874376, 1.975801], [2.799, 2.848857, 10.054634], [2.824397, 2.823338, 18.133467], [1.404818, 1.380524, 4.035389], [1.430215, 1.355005, 12.114222], [1.455612, 1.329486, 20.193055], [4.335577, 1.391891, 4.006924], [4.360974, 1.366372, 12.085757], [4.386371, 1.340853, 20.16459], [1.39382, 4.28659, 4.071909], [1.419217, 4.261071, 12.150742], [1.444614, 4.235552, 20.229575], [4.324579, 4.297957, 4.043444], [4.349976, 4.272438, 12.122277], [4.375373, 4.246919, 20.20111], [5.694486, 0.066109, 6.015226], [5.719883, 0.04059, 14.094059], [2.955794, 2.804105, 6.103032], [2.981191, 2.778586, 14.181865], [3.006588, 2.753067, 22.260698], [-0.0, 0.0, -0.0], [0.025397, 5.678481, 8.078833], [0.050794, 5.652962, 16.157666], [2.877397, 2.826481, 8.078833], [2.902794, 2.800962, 16.157666], [0.012699, 5.69124, 4.039417], [0.038096, 5.665721, 12.11825], [0.063493, 5.640202, 20.197083], [2.864699, 2.83924, 4.039417], [2.890096, 2.813721, 12.11825], [2.915493, 2.788202, 20.197083], [2.871235, 0.006585, 2.0197], [2.896632, 5.685066, 10.098533], [2.922029, 5.659547, 18.177366], [0.097229, 2.937015, 2.019718], [0.122626, 2.911496, 10.098551], [0.148023, 2.885977, 18.177384], [2.858162, 5.671896, 6.059133], [2.883559, 5.646377, 14.137966], [5.632168, 2.741466, 6.059115], [5.657565, 2.715947, 14.137948], [5.682962, 2.690428, 22.216781], [1.23871, 1.611708, 24.085625], [1.23871, 1.611708, 32.444504], [1.23871, 1.611708, 40.803383], [4.09071, 1.099938, 24.527397], [4.09071, 1.099938, 32.886276], [4.09071, 1.099938, 41.245155], [4.020868, 1.170115, 0.220886], [1.752974, 4.463708, 24.085625], [1.752974, 4.463708, 32.444504], [1.752974, 4.463708, 40.803383], [4.604974, 3.951938, 24.527397], [4.604974, 3.951938, 32.886276], [4.604974, 3.951938, 41.245155], [4.535132, 4.022115, 0.220886], [0.384232, -0.030846, 26.396231], [0.384232, -0.030846, 34.75511], [0.384232, -0.030846, 43.113989], [2.607452, 2.821154, 26.396231], [2.607452, 2.821154, 34.75511], [2.607452, 2.821154, 43.113989], [1.23871, 1.611708, 28.706836], [1.23871, 1.611708, 37.065715], [1.23871, 1.611708, 45.424594], [4.09071, 1.099938, 28.265065], [4.09071, 1.099938, 36.623944], [4.09071, 1.099938, 44.982823], [1.752974, 4.463708, 28.706836], [1.752974, 4.463708, 37.065715], [1.752974, 4.463708, 45.424594], [4.604974, 3.951938, 28.265065], [4.604974, 3.951938, 36.623944], [4.604974, 3.951938, 44.982823], [5.459452, 5.594492, 22.216791], [5.459452, 5.594492, 30.57567], [5.459452, 5.594492, 38.934549], [5.459452, 5.594492, 47.293428], [3.236232, 2.742492, 30.57567], [3.236232, 2.742492, 38.934549], [3.236232, 2.742492, 47.293428], [0.069842, 5.633823, 24.306511], [0.069842, 5.633823, 32.66539], [0.069842, 5.633823, 41.024269], [2.921842, 2.781823, 24.306511], [2.921842, 2.781823, 32.66539], [2.921842, 2.781823, 41.024269], [2.852, 2.852, 0.0], [0.069842, 5.633823, 28.48595], [0.069842, 5.633823, 36.844829], [0.069842, 5.633823, 45.203708], [2.921842, 2.781823, 28.48595], [2.921842, 2.781823, 36.844829], [2.921842, 2.781823, 45.203708], [2.911264, 5.548522, 26.396231], [2.911264, 5.548522, 34.75511], [2.911264, 5.548522, 43.113989], [0.08042, 2.696522, 26.396231], [0.08042, 2.696522, 34.75511], [0.08042, 2.696522, 43.113989], [2.93242, 0.015124, 22.216791], [2.93242, 0.015124, 30.57567], [2.93242, 0.015124, 38.934549], [2.93242, 0.015124, 47.293428], [0.059264, 2.867124, 30.57567], [0.059264, 2.867124, 38.934549], [5.763264, 2.867124, 47.293428]]}, "structure_after_relaxing_A": {"symbols": ["O", "O", "O", "O", "O", "O", "O", "O", "O", "O", "O", "O", "O", "O", "O", "O", "O", "O", "O", "O", "O", "O", "O", "O", "O", "O", "O", "O", "O", "O", "O", "O", "O", "Sn", "Sn", "Sn", "Ti", "Ti", "Ti", "Ti", "Ti", "Sn", "Sn", "Sn", "Ba", "Ba", "Ba", "Pb", "Pb", "Pb", "Ba", "Ba", "Pb", "Pb", "Pb", "O", "O", "O", "O", "O", "O", "O", "O", "O", "O", "O", "O", "O", "O", "O", "O", "O", "O", "O", "O", "O", "O", "O", "O", "O", "O", "O", "O", "O", "O", "O", "O", "O", "O", "O", "O", "O", "O", "O", "Hf", "Hf", "Hf", "Hf", "Hf", "Hf", "Hf", "Hf", "Hf", "Hf", "Hf", "Hf", "Hf", "Pb", "Pb", "Pb", "Pb", "Pb", "Pb", "Pb", "Pb", "Pb", "Pb", "Pb", "Pb", "Pb"], "cell": [[5.704, 0.0, 0.0], [0.0, 5.704, 0.0], [0.069842, -0.070177, 49.383147]], "positions": [[1.341356, 1.487304, 49.197973], [1.484226, 1.434229, 8.075037], [1.538189, 1.398389, 16.13259], [4.282178, 1.445464, 8.111308], [4.326915, 1.421719, 16.178502], [1.680044, 4.383783, 49.223635], [1.472616, 4.207498, 8.046358], [1.541413, 4.201339, 16.109758], [4.270568, 4.218733, 8.082629], [4.346451, 4.167974, 16.195484], [0.092905, 5.58148, 2.075028], [0.060308, 5.586853, 10.14244], [0.11203, 5.547167, 18.222432], [2.781307, 2.804632, 2.024036], [2.799, 2.848857, 10.054634], [2.948032, 2.796017, 18.135955], [1.429416, 1.302587, 4.107655], [1.430215, 1.355005, 12.114222], [1.436495, 1.319663, 20.285838], [4.318473, 1.318588, 4.035235], [4.360974, 1.366372, 12.085757], [4.343928, 1.285762, 20.133034], [1.371661, 4.218222, 4.102271], [1.419217, 4.261071, 12.150742], [1.531872, 4.297945, 20.335255], [4.344557, 4.215774, 3.990267], [4.349976, 4.272438, 12.122277], [4.448421, 4.154058, 20.094339], [5.680119, -0.157159, 6.021615], [5.719883, 0.04059, 14.094059], [2.933762, 2.824486, 6.113269], [2.981191, 2.778586, 14.181865], [3.137513, 2.843889, 22.23452], [0.004301, 0.002521, -0.058293], [0.025397, 5.678481, 8.078833], [0.049186, 5.660884, 16.163115], [2.877397, 2.826481, 8.078833], [2.834356, 2.78819, 16.148559], [0.029521, 5.75922, 4.038007], [0.038096, 5.665721, 12.11825], [0.011875, 5.705832, 20.220535], [2.851543, 2.81236, 4.06272], [2.890096, 2.813721, 12.11825], [2.876925, 2.781622, 20.206151], [2.867194, -0.026181, 2.035207], [2.896632, 5.685066, 10.098533], [2.873207, 5.649762, 18.19375], [-0.035617, 3.074066, 2.125297], [0.122626, 2.911496, 10.098551], [-0.180735, 2.954214, 18.136539], [2.871613, 5.686965, 6.078671], [2.883559, 5.646377, 14.137966], [5.68491, 3.030623, 6.060902], [5.657565, 2.715947, 14.137948], [5.651697, 2.952704, 22.153775], [1.201263, 1.630704, 24.129696], [1.23871, 1.611708, 32.444504], [1.246537, 1.604907, 40.790934], [4.062284, 1.093945, 24.487859], [4.09071, 1.099938, 32.886276], [4.096292, 1.098035, 41.222139], [4.107757, 1.212548, -0.015851], [1.76966, 4.505582, 24.146416], [1.752974, 4.463708, 32.444504], [1.75714, 4.461179, 40.810792], [4.618729, 3.922979, 24.439288], [4.604974, 3.951938, 32.886276], [4.611305, 3.946751, 41.230974], [4.495189, 4.076459, 0.142435], [0.342303, -0.046055, 26.384746], [0.384232, -0.030846, 34.75511], [0.372703, -0.038084, 43.098195], [2.617326, 2.859981, 26.392097], [2.607452, 2.821154, 34.75511], [2.634484, 2.808038, 43.095422], [1.224296, 1.617924, 28.684249], [1.23871, 1.611708, 37.065715], [1.230902, 1.612944, 45.389564], [4.078203, 1.105924, 28.272925], [4.09071, 1.099938, 36.623944], [4.079221, 1.065355, 45.038948], [1.746516, 4.475018, 28.688984], [1.752974, 4.463708, 37.065715], [1.791863, 4.480464, 45.323965], [4.597832, 3.949501, 28.283047], [4.604974, 3.951938, 36.623944], [4.639362, 3.911375, 44.975074], [5.634689, 5.544441, 22.181468], [5.46188, 5.60429, 30.573858], [5.459452, 5.594492, 38.934549], [5.525876, 5.462548, 47.254208], [3.218635, 2.753868, 30.574617], [3.236232, 2.742492, 38.934549], [3.192882, 2.870125, 47.24888], [0.033244, 5.647802, 24.293709], [0.069842, 5.633823, 32.66539], [0.067994, 5.634662, 41.01131], [2.882759, 2.762178, 24.313811], [2.921842, 2.781823, 32.66539], [2.927929, 2.775535, 41.010775], [2.856972, 2.824326, -0.063274], [0.048005, 5.636607, 28.482863], [0.069842, 5.633823, 36.844829], [0.08329, 5.624527, 45.176075], [2.913749, 2.780703, 28.490536], [2.921842, 2.781823, 36.844829], [2.916133, 2.760765, 45.174071], [2.848703, 5.519558, 26.383869], [2.911264, 5.548522, 34.75511], [2.895818, 5.526787, 43.104492], [0.057552, 2.704992, 26.372922], [0.08042, 2.696522, 34.75511], [0.083258, 2.707401, 43.09731], [2.753325, -0.125705, 22.175882], [2.923323, 0.001706, 30.569324], [2.93242, 0.015124, 38.934549], [2.947027, -0.08087, 47.262661], [0.053821, 2.856812, 30.56656], [0.059264, 2.867124, 38.934549], [5.709895, 2.891454, 47.289527]]}}, "run_times": ["r²SCAN relaxation of a strained layer in the DFT code, 4 runs (20 atoms): 48 to 158 s each on 16 vCPUs (AMD EPYC, Intel Xeon).", "r²SCAN bands and permittivity of a strained layer in the DFT code, 2 runs (20 atoms): 108 to 121 s each on 16 vCPUs (AMD EPYC).", "r²SCAN, HSE06, dielectric-dependent hybrid and spin–orbit levels of a strained layer in the DFT code, 2 runs (20 atoms): 167 to 207 s each on 16 vCPUs (AMD EPYC).", "r²SCAN relaxation of the superlattice (120 atoms): 432 s on 16 vCPUs (AMD EPYC)."]}